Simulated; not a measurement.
{"formula": "GaSe", "space_group": "P6_3mc", "property": "surface energy and band edges", "of": {"face": "(0 0 0 1)", "terminations": ["Se, with Ga at 1.16 Å beneath it as cut", "Se, with Ga at 1.16 Å beneath it as cut"]}, "method": {"name": "r²SCAN+rVV10 on a slab, with HSE06 for the band edges that are marked so", "program": "dft", "known_error": "In our tests on ten faces, ionisation energies were on average 0.4 eV off in HSE06 and 0.8 in r²SCAN, and up to 1.1 and 1.7 too low (MgO), and seven faces' affinities 0.3 and 0.4 eV off on average, and up to 0.9 and 1.2; the surface energy is untested."}, "notes": ["Layers, chains or molecules can stay where they began, with forces under the limit, so the outer atoms' moves are unsure.", "The cut breaks no bond between nearest neighbours.", "The slab's two sides end in the same planes, but their atoms may lie differently, so its energy and stress are their means, and any pair of numbers has one for each.", "The slab is bare and stoichiometric. A learned potential (PET-OMat) chose its cut, and r²SCAN+rVV10 relaxed it from the crystal's own positions, with its middle held. A reconstruction may have been missed.", "The remaining notes are on the crystal's structure and ground state.", "The gap in r²SCAN+rVV10 is typically 20 to 30% too narrow, by our tests."], "structure": {"cell": {"a": 3.755, "c": 32.175}, "sites": [["Ga", "2a", 0, 0, 0], ["Ga", "2a", 0, 0, 0.0756], ["Ga", "2b", "1/3", "2/3", 0.2496], ["Ga", "2b", "1/3", "2/3", 0.3252], ["Se", "2a", 0, 0, 0.2137], ["Se", "2a", 0, 0, 0.3612], ["Se", "2b", "1/3", "2/3", 0.464], ["Se", "2b", "1/3", "2/3", 0.6116]], "relaxed_in": "r²SCAN+rVV10", "starting_structure": "a measured one from the Crystallography Open Database", "slab": {"atoms": 32, "thickness_A": 64.4, "surface_cell": {"a": 3.75, "b": 3.75, "gamma": 120.0}}}, "values": {"mean_surface_energy_J_per_m2": 0.13, "cleavage_energy_meV_per_A2": 16.0, "ionisation_energy_eV": [5.27, 5.32], "electron_affinity_eV": [3.82, 3.88], "ionisation_energy_hse06_eV": [5.49, 5.55], "electron_affinity_hse06_eV": [3.63, 3.68], "mean_tensile_surface_stress_averaged_over_directions_N_per_m": 0.1, "outer_atoms_move_out_from_slab_middle_A": [{"Se": 0.0}, {"Se": 0.0}]}, "measured": ["Measured on GaSe (phase not stated): electron affinity 3.35 eV.", "Measured on GaSe (phase not stated): ionisation energy 5.4 eV.", "Measured on GaSe (P-6m2): ionisation energy 5.4 eV (ultraviolet photoemission in ultrahigh vacuum)."], "ground_state": {"method": "r²SCAN+rVV10", "program": "dft", "energy_above_hull_meV_per_atom": 0, "magnetic_order": "none"}, "run_times": {"this_property": ["The learned potential PET-OMat, first guess at the structure, which DFT may not use (16 atoms): 9 s on 4 vCPUs (Intel Xeon).", "The learned potential PET-OMat, screening and relaxations of candidate slabs, 2 runs: 2.4 min (at most 186 atoms, 1 face) and 5.9 min (at most 128 atoms, 15 faces) on 16 vCPUs (Intel Xeon).", "r²SCAN+rVV10 single point, 2 runs (32 atoms, 36 k-points, cell with vacuum): 10 to 13 s each on 16 vCPUs (AMD EPYC).", "r²SCAN+rVV10 single point (16 atoms, 16 k-points, cell with vacuum): 14 s on 4 vCPUs (Intel Xeon).", "r²SCAN+rVV10 single point, 2 runs (16 atoms, 36 k-points): 16 s (cell with vacuum) and 33 s on 4 vCPUs.", "r²SCAN+rVV10 relaxation in a fixed cell (16 atoms, 25 k-points, cell with vacuum, 2 steps): 5 s on 16 vCPUs (AMD EPYC).", "r²SCAN+rVV10 relaxation in a fixed cell (32 atoms, 25 k-points, cell with vacuum, 2 steps): 10 s on 16 vCPUs (AMD EPYC).", "r²SCAN+rVV10 single point with band energies (32 atoms, 36 k-points, bands at 16 k-points, cell with vacuum): 18 s on 16 vCPUs (AMD EPYC).", "r²SCAN+rVV10 single point with band energies, 2 runs (16 atoms, bands at 1 k-point): 19 s (49 k-points) and 27 s (36 k-points) on 4 vCPUs (Intel Xeon).", "HSE06 single point with band energies (16 atoms, 49 k-points, bands at 3 k-points): 60 s on 16 vCPUs (AMD EPYC).", "HSE06 single point (16 atoms, 16 k-points, cell with vacuum): 42 s on 16 vCPUs (Intel Xeon).", "Together these used 3.0 vCPU-hours."]}}